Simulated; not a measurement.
{"series": "XPS shifts: single H atoms in oxygen vacancies in amorphous In–Ga oxide (In:Ga = 1:5)", "what_changes": "the site", "about": "These values are gathered from the members' own records, and the series may have further members that aren't given here. A pair of members is compared in the methods that have both. The methods disagree on it if two put it in opposite orders, each by more than any stated margin, and it's otherwise too close to tell if one is within that margin. Signs are counted likewise. A percentage is null where the mean size is within the margin. Agreement between methods doesn't show that they're right.", "quantities": [{"quantity": "the change from the perfect film in the mean initial-state shift of the O within 4 Å of the defect at charge −1 (with two electrons trapped on metals), in eV", "methods_and_checks": ["Plane-wave PAW DFT in VASP 6.6.1, with the potentials In_d, Ga_d_GW, Zn, O and H, at 450 eV, in a periodic amorphous cell of about 72 metal atoms, made self-consistent at the one k-point (¼, ¼, ¼). Each run begins with a rough one in PBEsol, which in a charged cell gives a BRMIX warning, as it starts from neutral atoms. Every run is a single point at a structure that r²SCAN relaxed in our DFT code, in a cell that a learned potential had quenched. A defect's structure is a minimum from a search about one site. It needn't be the lowest there, nor its charge the stable one. The cell has one defect for about 100 O, and a uniform background cancels any charge. Its O are matched to the perfect film's by the least movement, which also names any vacant site, and a distance from the defect is from the nearest of that site and its H. r²SCAN and LAK are meta-GGAs, and HSE06 is a screened hybrid. A shift is a core electron's binding energy, as XPS sees it, less its element's mean in the perfect cell. An initial-state shift has no hole, and is that of the depth of r²SCAN's 1s level, for the metals too. A shift with the hole comes from the cost in total energy of taking an electron from one atom's O 1s, In 3d, Ga 2p or Zn 2p shell and out of the cell, while the valence electrons relax, without spin, and the atoms and the other core electrons are held. That cost less the 1s level's depth is set against its mean over eight O, or two atoms of that metal, drawn at random from the perfect cell, and the difference is added to the initial-state shift. A defect's cell is aligned with the perfect one on the levels of the half of the atoms that lie furthest from the defect. The atoms described are any hydroxyl's O, the nearest metal to any H on metal and, where electrons are trapped, the nearby metal or pair of metals whose spheres gain most s electrons in r²SCAN. Beside an H, those must also match the metals that hold the electrons in our DFT code. If that leaves no O or no metal, the most changed one is added, which is that within 4 Å whose 1s level the defect moves most, up or down. In, Ga and Zn count as bonded to O within 2.65, 2.35 and 2.5 Å, and to H within 2.45, 2.2 and 2.25, and H to O within 1.3. An initial-state shift can have the wrong sign beside a defect: in our first 450 or so defects, r²SCAN's hole added 0.4 to 1.0 eV at a hydroxyl, and took 0.3 to 1.0 eV from a metal with trapped electrons, 0.2 ± 0.1 from a hydride's metal and 0.1 ± 0.2 from an O beside a vacancy. Beside a charged defect that was alone, with no free carriers, the shifts would be roughly 0.2 eV higher for each positive charge and lower for each negative one, which can be 100% of them, and that isn't added. The few drawn atoms leave the zero of the shifts with a hole unsure by about 0.04 eV, or 8% of a shift of 0.5 eV. In five defects' cells, a cutoff of 600 eV or four k-points moved r²SCAN's shifts by at most 0.01 eV, or 2% of their mean size. Between gases, such shifts were within about 5% of those of PySCF with all electrons, though each metal had only two or three gases. No larger cell was tried, and no second code has repeated a film. Against hydroxyls' measured O 1s shifts in eight crystalline hydroxides and oxyhydroxides, r²SCAN's were 14% (0.16 eV) off on average, mostly too small, which passes our bar of 25%. LAK's and HSE06's were 12% off. In amorphous InGaZnO₄, ZnGa₂O₄ and ZnAl₂O₄, seven separations of O 1s from a metal's line, less the same in that metal's own oxide, were 92% (0.23 eV) off in r²SCAN, which misses that bar, though the sources themselves scatter by 0.1 to 0.3 eV. The shifts of metal–metal bonds in GaSe and InSe had the right sign and were 33% too small, but are too few for a test. No shift at a vacancy or a hydride was checked."], "members": [{"member": "cell 1, site 114", "note": "Its form lies over another that a wider search found at its site. Its form is of a sort that in HSE06 is almost never as stable as charge +1, except in Ga-rich films with no In.", "r²SCAN": -0.21}, {"member": "cell 1, site 151", "note": "Its form lies over another that a wider search found at its site. Its form is of a sort that in HSE06 is almost never as stable as charge +1, except in Ga-rich films with no In.", "r²SCAN": -0.12}, {"member": "cell 1, site 151, from a later search", "note": "Its form is of a sort that in HSE06 is almost never as stable as charge +1, except in Ga-rich films with no In.", "r²SCAN": -0.14}, {"member": "cell 1, site 81", "note": "Its form is of a sort that in HSE06 is almost never as stable as charge +1, except in Ga-rich films with no In.", "r²SCAN": -0.11}, {"member": "cell 2, site 125", "note": "Its form is of a sort that in HSE06 is almost never as stable as charge +1, except in Ga-rich films with no In.", "r²SCAN": 0.08}, {"member": "cell 2, site 177", "note": "Its form is of a sort that in HSE06 is almost never as stable as charge +1, except in Ga-rich films with no In.", "r²SCAN": -0.14}, {"member": "cell 2, site 98", "note": "Its form leaves a lasting rearrangement of the film. Its form lies over another that a wider search found at its site. Its form is of a sort that in HSE06 is almost never as stable as charge +1, except in Ga-rich films with no In.", "r²SCAN": -0.05}, {"member": "cell 3, site 161", "note": "Its form lies over another that a wider search found at its site. Its form is of a sort that in HSE06 is almost never as stable as charge +1, except in Ga-rich films with no In.", "r²SCAN": -0.15}, {"member": "cell 3, site 167", "note": "Its form is of a sort that in HSE06 is almost never as stable as charge +1, except in Ga-rich films with no In.", "r²SCAN": 0.02}, {"member": "cell 3, site 95", "note": "Its form leaves a lasting rearrangement of the film. Its form lies over another that a wider search found at its site. Its form is of a sort that in HSE06 is almost never as stable as charge +1, except in Ga-rich films with no In.", "r²SCAN": -0.05}, {"member": "cell 4, site 106", "note": "Its form is shallow in r²SCAN, and may ionise in a larger cell. Its form lies over another that a wider search found at its site. Its form is of a sort that in HSE06 is almost never as stable as charge +1, except in Ga-rich films with no In.", "r²SCAN": -0.18}, {"member": "cell 4, site 140", "note": "Its form lies over another that a wider search found at its site. Its form is of a sort that in HSE06 is almost never as stable as charge +1, except in Ga-rich films with no In.", "r²SCAN": -0.2}, {"member": "cell 4, site 73", "note": "Its form leaves a lasting rearrangement of the film. Its form is of a sort that in HSE06 is almost never as stable as charge +1, except in Ga-rich films with no In.", "r²SCAN": 0.06}, {"member": "cell 5, site 119", "note": "Its form is of a sort that in HSE06 is almost never as stable as charge +1, except in Ga-rich films with no In.", "r²SCAN": -0.18}, {"member": "cell 5, site 128", "note": "Its form lies over another that a wider search found at its site. Its form is of a sort that in HSE06 is almost never as stable as charge +1, except in Ga-rich films with no In.", "r²SCAN": -0.13}, {"member": "cell 5, site 128, from a later search", "note": "Its form leaves a lasting rearrangement of the film. Its form lies over another that a wider search found at its site. Its form is of a sort that in HSE06 is almost never as stable as charge +1, except in Ga-rich films with no In.", "r²SCAN": -0.06}, {"member": "cell 5, site 147", "note": "Its form is of a sort that in HSE06 is almost never as stable as charge +1, except in Ga-rich films with no In.", "r²SCAN": -0.07}, {"member": "cell 6, site 101", "note": "Its form is shallow in r²SCAN, and may ionise in a larger cell. Its form lies over another that a wider search found at its site. Its form is of a sort that in HSE06 is almost never as stable as charge +1, except in Ga-rich films with no In. Its form relaxes to another structure in HSE06.", "r²SCAN": -0.18}, {"member": "cell 6, site 101, from a later search", "note": "Its form lies over another that a wider search found at its site. Its form is of a sort that in HSE06 is almost never as stable as charge +1, except in Ga-rich films with no In.", "r²SCAN": -0.06}, {"member": "cell 6, site 127", "note": "Its form lies over another that a wider search found at its site. Its form is of a sort that in HSE06 is almost never as stable as charge +1, except in Ga-rich films with no In.", "r²SCAN": -0.12}, {"member": "cell 6, site 127, from a later search", "note": "Its form is of a sort that in HSE06 is almost never as stable as charge +1, except in Ga-rich films with no In.", "r²SCAN": -0.06}, {"member": "cell 6, site 141", "note": "Its form is shallow in r²SCAN, and may ionise in a larger cell. Its form lies over another that a wider search found at its site. Its form is of a sort that in HSE06 is almost never as stable as charge +1, except in Ga-rich films with no In.", "r²SCAN": -0.16}, {"member": "cell 7, site 80", "note": "Its form lies over another that a wider search found at its site. Its form is of a sort that in HSE06 is almost never as stable as charge +1, except in Ga-rich films with no In.", "r²SCAN": -0.07}, {"member": "cell 7, site 80, from a later search", "note": "Its form is of a sort that in HSE06 is almost never as stable as charge +1, except in Ga-rich films with no In.", "r²SCAN": 0.03}, {"member": "cell 7, site 85", "note": "Its form is of a sort that in HSE06 is almost never as stable as charge +1, except in Ga-rich films with no In.", "r²SCAN": -0.13}, {"member": "cell 7, site 94", "note": "Its form is shallow in r²SCAN, and may ionise in a larger cell. Its form lies over another that a wider search found at its site. Its form is of a sort that in HSE06 is almost never as stable as charge +1, except in Ga-rich films with no In.", "r²SCAN": -0.08}, {"member": "cell 8, site 131", "note": "Its form is of a sort that in HSE06 is almost never as stable as charge +1, except in Ga-rich films with no In.", "r²SCAN": -0.2}, {"member": "cell 8, site 93", "note": "Its form is of a sort that in HSE06 is almost never as stable as charge +1, except in Ga-rich films with no In.", "r²SCAN": 0.03}, {"member": "cell 8, site 99", "note": "Its form is of a sort that in HSE06 is almost never as stable as charge +1, except in Ga-rich films with no In.", "r²SCAN": -0.13}]}, {"quantity": "the change from the perfect film in the number of the cell's O with an initial-state shift of over +0.8 eV at charge −1 (with two electrons trapped on metals)", "methods_and_checks": ["Plane-wave PAW DFT in VASP 6.6.1, with the potentials In_d, Ga_d_GW, Zn, O and H, at 450 eV, in a periodic amorphous cell of about 72 metal atoms, made self-consistent at the one k-point (¼, ¼, ¼). Each run begins with a rough one in PBEsol, which in a charged cell gives a BRMIX warning, as it starts from neutral atoms. Every run is a single point at a structure that r²SCAN relaxed in our DFT code, in a cell that a learned potential had quenched. A defect's structure is a minimum from a search about one site. It needn't be the lowest there, nor its charge the stable one. The cell has one defect for about 100 O, and a uniform background cancels any charge. Its O are matched to the perfect film's by the least movement, which also names any vacant site, and a distance from the defect is from the nearest of that site and its H. r²SCAN and LAK are meta-GGAs, and HSE06 is a screened hybrid. A shift is a core electron's binding energy, as XPS sees it, less its element's mean in the perfect cell. An initial-state shift has no hole, and is that of the depth of r²SCAN's 1s level, for the metals too. A shift with the hole comes from the cost in total energy of taking an electron from one atom's O 1s, In 3d, Ga 2p or Zn 2p shell and out of the cell, while the valence electrons relax, without spin, and the atoms and the other core electrons are held. That cost less the 1s level's depth is set against its mean over eight O, or two atoms of that metal, drawn at random from the perfect cell, and the difference is added to the initial-state shift. A defect's cell is aligned with the perfect one on the levels of the half of the atoms that lie furthest from the defect. The atoms described are any hydroxyl's O, the nearest metal to any H on metal and, where electrons are trapped, the nearby metal or pair of metals whose spheres gain most s electrons in r²SCAN. Beside an H, those must also match the metals that hold the electrons in our DFT code. If that leaves no O or no metal, the most changed one is added, which is that within 4 Å whose 1s level the defect moves most, up or down. In, Ga and Zn count as bonded to O within 2.65, 2.35 and 2.5 Å, and to H within 2.45, 2.2 and 2.25, and H to O within 1.3. An initial-state shift can have the wrong sign beside a defect: in our first 450 or so defects, r²SCAN's hole added 0.4 to 1.0 eV at a hydroxyl, and took 0.3 to 1.0 eV from a metal with trapped electrons, 0.2 ± 0.1 from a hydride's metal and 0.1 ± 0.2 from an O beside a vacancy. Beside a charged defect that was alone, with no free carriers, the shifts would be roughly 0.2 eV higher for each positive charge and lower for each negative one, which can be 100% of them, and that isn't added. The few drawn atoms leave the zero of the shifts with a hole unsure by about 0.04 eV, or 8% of a shift of 0.5 eV. In five defects' cells, a cutoff of 600 eV or four k-points moved r²SCAN's shifts by at most 0.01 eV, or 2% of their mean size. Between gases, such shifts were within about 5% of those of PySCF with all electrons, though each metal had only two or three gases. No larger cell was tried, and no second code has repeated a film. Against hydroxyls' measured O 1s shifts in eight crystalline hydroxides and oxyhydroxides, r²SCAN's were 14% (0.16 eV) off on average, mostly too small, which passes our bar of 25%. LAK's and HSE06's were 12% off. In amorphous InGaZnO₄, ZnGa₂O₄ and ZnAl₂O₄, seven separations of O 1s from a metal's line, less the same in that metal's own oxide, were 92% (0.23 eV) off in r²SCAN, which misses that bar, though the sources themselves scatter by 0.1 to 0.3 eV. The shifts of metal–metal bonds in GaSe and InSe had the right sign and were 33% too small, but are too few for a test. No shift at a vacancy or a hydride was checked."], "members": [{"member": "cell 1, site 114", "note": "Its form lies over another that a wider search found at its site. Its form is of a sort that in HSE06 is almost never as stable as charge +1, except in Ga-rich films with no In.", "r²SCAN": 0.0}, {"member": "cell 1, site 151", "note": "Its form lies over another that a wider search found at its site. Its form is of a sort that in HSE06 is almost never as stable as charge +1, except in Ga-rich films with no In.", "r²SCAN": 2.0}, {"member": "cell 1, site 151, from a later search", "note": "Its form is of a sort that in HSE06 is almost never as stable as charge +1, except in Ga-rich films with no In.", "r²SCAN": 0.0}, {"member": "cell 1, site 81", "note": "Its form is of a sort that in HSE06 is almost never as stable as charge +1, except in Ga-rich films with no In.", "r²SCAN": 1.0}, {"member": "cell 2, site 125", "note": "Its form is of a sort that in HSE06 is almost never as stable as charge +1, except in Ga-rich films with no In.", "r²SCAN": 1.0}, {"member": "cell 2, site 177", "note": "Its form is of a sort that in HSE06 is almost never as stable as charge +1, except in Ga-rich films with no In.", "r²SCAN": 1.0}, {"member": "cell 2, site 98", "note": "Its form leaves a lasting rearrangement of the film. Its form lies over another that a wider search found at its site. Its form is of a sort that in HSE06 is almost never as stable as charge +1, except in Ga-rich films with no In.", "r²SCAN": -1.0}, {"member": "cell 3, site 161", "note": "Its form lies over another that a wider search found at its site. Its form is of a sort that in HSE06 is almost never as stable as charge +1, except in Ga-rich films with no In.", "r²SCAN": -1.0}, {"member": "cell 3, site 167", "note": "Its form is of a sort that in HSE06 is almost never as stable as charge +1, except in Ga-rich films with no In.", "r²SCAN": 1.0}, {"member": "cell 3, site 95", "note": "Its form leaves a lasting rearrangement of the film. Its form lies over another that a wider search found at its site. Its form is of a sort that in HSE06 is almost never as stable as charge +1, except in Ga-rich films with no In.", "r²SCAN": -1.0}, {"member": "cell 4, site 106", "note": "Its form is shallow in r²SCAN, and may ionise in a larger cell. Its form lies over another that a wider search found at its site. Its form is of a sort that in HSE06 is almost never as stable as charge +1, except in Ga-rich films with no In.", "r²SCAN": -2.0}, {"member": "cell 4, site 140", "note": "Its form lies over another that a wider search found at its site. Its form is of a sort that in HSE06 is almost never as stable as charge +1, except in Ga-rich films with no In.", "r²SCAN": 0.0}, {"member": "cell 4, site 73", "note": "Its form leaves a lasting rearrangement of the film. Its form is of a sort that in HSE06 is almost never as stable as charge +1, except in Ga-rich films with no In.", "r²SCAN": -1.0}, {"member": "cell 5, site 119", "note": "Its form is of a sort that in HSE06 is almost never as stable as charge +1, except in Ga-rich films with no In.", "r²SCAN": 0.0}, {"member": "cell 5, site 128", "note": "Its form lies over another that a wider search found at its site. Its form is of a sort that in HSE06 is almost never as stable as charge +1, except in Ga-rich films with no In.", "r²SCAN": 0.0}, {"member": "cell 5, site 128, from a later search", "note": "Its form leaves a lasting rearrangement of the film. Its form lies over another that a wider search found at its site. Its form is of a sort that in HSE06 is almost never as stable as charge +1, except in Ga-rich films with no In.", "r²SCAN": 2.0}, {"member": "cell 5, site 147", "note": "Its form is of a sort that in HSE06 is almost never as stable as charge +1, except in Ga-rich films with no In.", "r²SCAN": 0.0}, {"member": "cell 6, site 101", "note": "Its form is shallow in r²SCAN, and may ionise in a larger cell. Its form lies over another that a wider search found at its site. Its form is of a sort that in HSE06 is almost never as stable as charge +1, except in Ga-rich films with no In. Its form relaxes to another structure in HSE06.", "r²SCAN": -1.0}, {"member": "cell 6, site 101, from a later search", "note": "Its form lies over another that a wider search found at its site. Its form is of a sort that in HSE06 is almost never as stable as charge +1, except in Ga-rich films with no In.", "r²SCAN": -1.0}, {"member": "cell 6, site 127", "note": "Its form lies over another that a wider search found at its site. Its form is of a sort that in HSE06 is almost never as stable as charge +1, except in Ga-rich films with no In.", "r²SCAN": 0.0}, {"member": "cell 6, site 127, from a later search", "note": "Its form is of a sort that in HSE06 is almost never as stable as charge +1, except in Ga-rich films with no In.", "r²SCAN": 0.0}, {"member": "cell 6, site 141", "note": "Its form is shallow in r²SCAN, and may ionise in a larger cell. Its form lies over another that a wider search found at its site. Its form is of a sort that in HSE06 is almost never as stable as charge +1, except in Ga-rich films with no In.", "r²SCAN": -1.0}, {"member": "cell 7, site 80", "note": "Its form lies over another that a wider search found at its site. Its form is of a sort that in HSE06 is almost never as stable as charge +1, except in Ga-rich films with no In.", "r²SCAN": 1.0}, {"member": "cell 7, site 80, from a later search", "note": "Its form is of a sort that in HSE06 is almost never as stable as charge +1, except in Ga-rich films with no In.", "r²SCAN": -1.0}, {"member": "cell 7, site 85", "note": "Its form is of a sort that in HSE06 is almost never as stable as charge +1, except in Ga-rich films with no In.", "r²SCAN": -2.0}, {"member": "cell 7, site 94", "note": "Its form is shallow in r²SCAN, and may ionise in a larger cell. Its form lies over another that a wider search found at its site. Its form is of a sort that in HSE06 is almost never as stable as charge +1, except in Ga-rich films with no In.", "r²SCAN": -4.0}, {"member": "cell 8, site 131", "note": "Its form is of a sort that in HSE06 is almost never as stable as charge +1, except in Ga-rich films with no In.", "r²SCAN": 1.0}, {"member": "cell 8, site 93", "note": "Its form is of a sort that in HSE06 is almost never as stable as charge +1, except in Ga-rich films with no In.", "r²SCAN": -1.0}, {"member": "cell 8, site 99", "note": "Its form is of a sort that in HSE06 is almost never as stable as charge +1, except in Ga-rich films with no In.", "r²SCAN": 0.0}]}, {"quantity": "the change from the perfect film in the mean initial-state shift of the O within 4 Å of the defect at charge +1, in eV", "methods_and_checks": ["Plane-wave PAW DFT in VASP 6.6.1, with the potentials In_d, Ga_d_GW, Zn, O and H, at 450 eV, in a periodic amorphous cell of about 72 metal atoms, made self-consistent at the one k-point (¼, ¼, ¼). Each run begins with a rough one in PBEsol, which in a charged cell gives a BRMIX warning, as it starts from neutral atoms. Every run is a single point at a structure that r²SCAN relaxed in our DFT code, in a cell that a learned potential had quenched. A defect's structure is a minimum from a search about one site. It needn't be the lowest there, nor its charge the stable one. The cell has one defect for about 100 O, and a uniform background cancels any charge. Its O are matched to the perfect film's by the least movement, which also names any vacant site, and a distance from the defect is from the nearest of that site and its H. r²SCAN and LAK are meta-GGAs, and HSE06 is a screened hybrid. A shift is a core electron's binding energy, as XPS sees it, less its element's mean in the perfect cell. An initial-state shift has no hole, and is that of the depth of r²SCAN's 1s level, for the metals too. A shift with the hole comes from the cost in total energy of taking an electron from one atom's O 1s, In 3d, Ga 2p or Zn 2p shell and out of the cell, while the valence electrons relax, without spin, and the atoms and the other core electrons are held. That cost less the 1s level's depth is set against its mean over eight O, or two atoms of that metal, drawn at random from the perfect cell, and the difference is added to the initial-state shift. A defect's cell is aligned with the perfect one on the levels of the half of the atoms that lie furthest from the defect. The atoms described are any hydroxyl's O, the nearest metal to any H on metal and, where electrons are trapped, the nearby metal or pair of metals whose spheres gain most s electrons in r²SCAN. Beside an H, those must also match the metals that hold the electrons in our DFT code. If that leaves no O or no metal, the most changed one is added, which is that within 4 Å whose 1s level the defect moves most, up or down. In, Ga and Zn count as bonded to O within 2.65, 2.35 and 2.5 Å, and to H within 2.45, 2.2 and 2.25, and H to O within 1.3. An initial-state shift can have the wrong sign beside a defect: in our first 450 or so defects, r²SCAN's hole added 0.4 to 1.0 eV at a hydroxyl, and took 0.3 to 1.0 eV from a metal with trapped electrons, 0.2 ± 0.1 from a hydride's metal and 0.1 ± 0.2 from an O beside a vacancy. Beside a charged defect that was alone, with no free carriers, the shifts would be roughly 0.2 eV higher for each positive charge and lower for each negative one, which can be 100% of them, and that isn't added. The few drawn atoms leave the zero of the shifts with a hole unsure by about 0.04 eV, or 8% of a shift of 0.5 eV. In five defects' cells, a cutoff of 600 eV or four k-points moved r²SCAN's shifts by at most 0.01 eV, or 2% of their mean size. Between gases, such shifts were within about 5% of those of PySCF with all electrons, though each metal had only two or three gases. No larger cell was tried, and no second code has repeated a film. Against hydroxyls' measured O 1s shifts in eight crystalline hydroxides and oxyhydroxides, r²SCAN's were 14% (0.16 eV) off on average, mostly too small, which passes our bar of 25%. LAK's and HSE06's were 12% off. In amorphous InGaZnO₄, ZnGa₂O₄ and ZnAl₂O₄, seven separations of O 1s from a metal's line, less the same in that metal's own oxide, were 92% (0.23 eV) off in r²SCAN, which misses that bar, though the sources themselves scatter by 0.1 to 0.3 eV. The shifts of metal–metal bonds in GaSe and InSe had the right sign and were 33% too small, but are too few for a test. No shift at a vacancy or a hydride was checked."], "members": [{"member": "cell 1, site 114", "r²SCAN": 0.21}, {"member": "cell 1, site 151", "r²SCAN": 0.23}, {"member": "cell 1, site 81", "r²SCAN": 0.03}, {"member": "cell 2, site 125", "r²SCAN": 0.29}, {"member": "cell 2, site 177", "r²SCAN": 0.08}, {"member": "cell 2, site 98", "note": "Its form leaves a lasting rearrangement of the film.", "r²SCAN": 0.33}, {"member": "cell 3, site 161", "note": "Its form leaves a lasting rearrangement of the film.", "r²SCAN": 0.16}, {"member": "cell 3, site 167", "note": "Its form relaxes to another structure in HSE06.", "r²SCAN": 0.26}, {"member": "cell 3, site 95", "r²SCAN": -0.04}, {"member": "cell 4, site 106", "r²SCAN": 0.14}, {"member": "cell 4, site 140", "note": "Its form leaves a lasting rearrangement of the film. Its form relaxes to another structure in HSE06.", "r²SCAN": -0.02}, {"member": "cell 4, site 73", "r²SCAN": 0.15}, {"member": "cell 5, site 119", "r²SCAN": 0.25}, {"member": "cell 5, site 128"}, {"member": "cell 5, site 147", "note": "Its form lies over another that a wider search found at its site.", "r²SCAN": -0.06}, {"member": "cell 6, site 101", "r²SCAN": 0.21}, {"member": "cell 6, site 127", "note": "Its form leaves a lasting rearrangement of the film.", "r²SCAN": 0.31}, {"member": "cell 6, site 141", "note": "Its form leaves a lasting rearrangement of the film.", "r²SCAN": -0.07}, {"member": "cell 7, site 80", "note": "Its form leaves a lasting rearrangement of the film.", "r²SCAN": 0.28}, {"member": "cell 7, site 85", "r²SCAN": 0.04}, {"member": "cell 7, site 94", "r²SCAN": 0.07}, {"member": "cell 8, site 131", "note": "Its form leaves a lasting rearrangement of the film.", "r²SCAN": -0.02}, {"member": "cell 8, site 93", "r²SCAN": 0.14}, {"member": "cell 8, site 99", "note": "Its form leaves a lasting rearrangement of the film.", "r²SCAN": 0.11}]}, {"quantity": "the change from the perfect film in the number of the cell's O with an initial-state shift of over +0.8 eV at charge +1", "methods_and_checks": ["Plane-wave PAW DFT in VASP 6.6.1, with the potentials In_d, Ga_d_GW, Zn, O and H, at 450 eV, in a periodic amorphous cell of about 72 metal atoms, made self-consistent at the one k-point (¼, ¼, ¼). Each run begins with a rough one in PBEsol, which in a charged cell gives a BRMIX warning, as it starts from neutral atoms. Every run is a single point at a structure that r²SCAN relaxed in our DFT code, in a cell that a learned potential had quenched. A defect's structure is a minimum from a search about one site. It needn't be the lowest there, nor its charge the stable one. The cell has one defect for about 100 O, and a uniform background cancels any charge. Its O are matched to the perfect film's by the least movement, which also names any vacant site, and a distance from the defect is from the nearest of that site and its H. r²SCAN and LAK are meta-GGAs, and HSE06 is a screened hybrid. A shift is a core electron's binding energy, as XPS sees it, less its element's mean in the perfect cell. An initial-state shift has no hole, and is that of the depth of r²SCAN's 1s level, for the metals too. A shift with the hole comes from the cost in total energy of taking an electron from one atom's O 1s, In 3d, Ga 2p or Zn 2p shell and out of the cell, while the valence electrons relax, without spin, and the atoms and the other core electrons are held. That cost less the 1s level's depth is set against its mean over eight O, or two atoms of that metal, drawn at random from the perfect cell, and the difference is added to the initial-state shift. A defect's cell is aligned with the perfect one on the levels of the half of the atoms that lie furthest from the defect. The atoms described are any hydroxyl's O, the nearest metal to any H on metal and, where electrons are trapped, the nearby metal or pair of metals whose spheres gain most s electrons in r²SCAN. Beside an H, those must also match the metals that hold the electrons in our DFT code. If that leaves no O or no metal, the most changed one is added, which is that within 4 Å whose 1s level the defect moves most, up or down. In, Ga and Zn count as bonded to O within 2.65, 2.35 and 2.5 Å, and to H within 2.45, 2.2 and 2.25, and H to O within 1.3. An initial-state shift can have the wrong sign beside a defect: in our first 450 or so defects, r²SCAN's hole added 0.4 to 1.0 eV at a hydroxyl, and took 0.3 to 1.0 eV from a metal with trapped electrons, 0.2 ± 0.1 from a hydride's metal and 0.1 ± 0.2 from an O beside a vacancy. Beside a charged defect that was alone, with no free carriers, the shifts would be roughly 0.2 eV higher for each positive charge and lower for each negative one, which can be 100% of them, and that isn't added. The few drawn atoms leave the zero of the shifts with a hole unsure by about 0.04 eV, or 8% of a shift of 0.5 eV. In five defects' cells, a cutoff of 600 eV or four k-points moved r²SCAN's shifts by at most 0.01 eV, or 2% of their mean size. Between gases, such shifts were within about 5% of those of PySCF with all electrons, though each metal had only two or three gases. No larger cell was tried, and no second code has repeated a film. Against hydroxyls' measured O 1s shifts in eight crystalline hydroxides and oxyhydroxides, r²SCAN's were 14% (0.16 eV) off on average, mostly too small, which passes our bar of 25%. LAK's and HSE06's were 12% off. In amorphous InGaZnO₄, ZnGa₂O₄ and ZnAl₂O₄, seven separations of O 1s from a metal's line, less the same in that metal's own oxide, were 92% (0.23 eV) off in r²SCAN, which misses that bar, though the sources themselves scatter by 0.1 to 0.3 eV. The shifts of metal–metal bonds in GaSe and InSe had the right sign and were 33% too small, but are too few for a test. No shift at a vacancy or a hydride was checked."], "members": [{"member": "cell 1, site 114", "r²SCAN": 1.0}, {"member": "cell 1, site 151", "r²SCAN": 3.0}, {"member": "cell 1, site 81", "r²SCAN": 0.0}, {"member": "cell 2, site 125", "r²SCAN": 1.0}, {"member": "cell 2, site 177", "r²SCAN": 1.0}, {"member": "cell 2, site 98", "note": "Its form leaves a lasting rearrangement of the film.", "r²SCAN": 1.0}, {"member": "cell 3, site 161", "note": "Its form leaves a lasting rearrangement of the film.", "r²SCAN": 1.0}, {"member": "cell 3, site 167", "note": "Its form relaxes to another structure in HSE06.", "r²SCAN": 1.0}, {"member": "cell 3, site 95", "r²SCAN": 3.0}, {"member": "cell 4, site 106", "r²SCAN": 0.0}, {"member": "cell 4, site 140", "note": "Its form leaves a lasting rearrangement of the film. Its form relaxes to another structure in HSE06.", "r²SCAN": -1.0}, {"member": "cell 4, site 73", "r²SCAN": 1.0}, {"member": "cell 5, site 119", "r²SCAN": 1.0}, {"member": "cell 5, site 128", "r²SCAN": 2.0}, {"member": "cell 5, site 147", "note": "Its form lies over another that a wider search found at its site.", "r²SCAN": 2.0}, {"member": "cell 6, site 101", "r²SCAN": 1.0}, {"member": "cell 6, site 127", "note": "Its form leaves a lasting rearrangement of the film.", "r²SCAN": 2.0}, {"member": "cell 6, site 141", "note": "Its form leaves a lasting rearrangement of the film.", "r²SCAN": 5.0}, {"member": "cell 7, site 80", "note": "Its form leaves a lasting rearrangement of the film.", "r²SCAN": -2.0}, {"member": "cell 7, site 85", "r²SCAN": -1.0}, {"member": "cell 7, site 94", "r²SCAN": 0.0}, {"member": "cell 8, site 131", "note": "Its form leaves a lasting rearrangement of the film.", "r²SCAN": 0.0}, {"member": "cell 8, site 93", "r²SCAN": 0.0}, {"member": "cell 8, site 99", "note": "Its form leaves a lasting rearrangement of the film.", "r²SCAN": 0.0}]}, {"quantity": "the Ga 2p shift of the nearest metal to an H on metal at charge +1, with the hole, in eV", "methods_and_checks": ["Plane-wave PAW DFT in VASP 6.6.1, with the potentials In_d, Ga_d_GW, Zn, O and H, at 450 eV, in a periodic amorphous cell of about 72 metal atoms, made self-consistent at the one k-point (¼, ¼, ¼). Each run begins with a rough one in PBEsol, which in a charged cell gives a BRMIX warning, as it starts from neutral atoms. Every run is a single point at a structure that r²SCAN relaxed in our DFT code, in a cell that a learned potential had quenched. A defect's structure is a minimum from a search about one site. It needn't be the lowest there, nor its charge the stable one. The cell has one defect for about 100 O, and a uniform background cancels any charge. Its O are matched to the perfect film's by the least movement, which also names any vacant site, and a distance from the defect is from the nearest of that site and its H. r²SCAN and LAK are meta-GGAs, and HSE06 is a screened hybrid. A shift is a core electron's binding energy, as XPS sees it, less its element's mean in the perfect cell. An initial-state shift has no hole, and is that of the depth of r²SCAN's 1s level, for the metals too. A shift with the hole comes from the cost in total energy of taking an electron from one atom's O 1s, In 3d, Ga 2p or Zn 2p shell and out of the cell, while the valence electrons relax, without spin, and the atoms and the other core electrons are held. That cost less the 1s level's depth is set against its mean over eight O, or two atoms of that metal, drawn at random from the perfect cell, and the difference is added to the initial-state shift. A defect's cell is aligned with the perfect one on the levels of the half of the atoms that lie furthest from the defect. The atoms described are any hydroxyl's O, the nearest metal to any H on metal and, where electrons are trapped, the nearby metal or pair of metals whose spheres gain most s electrons in r²SCAN. Beside an H, those must also match the metals that hold the electrons in our DFT code. If that leaves no O or no metal, the most changed one is added, which is that within 4 Å whose 1s level the defect moves most, up or down. In, Ga and Zn count as bonded to O within 2.65, 2.35 and 2.5 Å, and to H within 2.45, 2.2 and 2.25, and H to O within 1.3. An initial-state shift can have the wrong sign beside a defect: in our first 450 or so defects, r²SCAN's hole added 0.4 to 1.0 eV at a hydroxyl, and took 0.3 to 1.0 eV from a metal with trapped electrons, 0.2 ± 0.1 from a hydride's metal and 0.1 ± 0.2 from an O beside a vacancy. Beside a charged defect that was alone, with no free carriers, the shifts would be roughly 0.2 eV higher for each positive charge and lower for each negative one, which can be 100% of them, and that isn't added. The few drawn atoms leave the zero of the shifts with a hole unsure by about 0.04 eV, or 8% of a shift of 0.5 eV. In five defects' cells, a cutoff of 600 eV or four k-points moved r²SCAN's shifts by at most 0.01 eV, or 2% of their mean size. Between gases, such shifts were within about 5% of those of PySCF with all electrons, though each metal had only two or three gases. No larger cell was tried, and no second code has repeated a film. Against hydroxyls' measured O 1s shifts in eight crystalline hydroxides and oxyhydroxides, r²SCAN's were 14% (0.16 eV) off on average, mostly too small, which passes our bar of 25%. LAK's and HSE06's were 12% off. In amorphous InGaZnO₄, ZnGa₂O₄ and ZnAl₂O₄, seven separations of O 1s from a metal's line, less the same in that metal's own oxide, were 92% (0.23 eV) off in r²SCAN, which misses that bar, though the sources themselves scatter by 0.1 to 0.3 eV. The shifts of metal–metal bonds in GaSe and InSe had the right sign and were 33% too small, but are too few for a test. No shift at a vacancy or a hydride was checked."], "members": [{"member": "cell 1, site 114, Ga 36 (3 O and 1 H)", "r²SCAN": 0.25, "HSE06": 0.25}, {"member": "cell 1, site 151, Ga 58 (4 O and 1 H)", "r²SCAN": 0.48, "LAK": 0.53, "HSE06": 0.52}, {"member": "cell 1, site 81, Ga 23 (4 O and 1 H)", "r²SCAN": -0.11, "LAK": -0.09, "HSE06": -0.09}, {"member": "cell 2, site 125, Ga 35 (3 O and 1 H)", "r²SCAN": 0.32, "LAK": 0.29, "HSE06": 0.32}, {"member": "cell 2, site 177, Ga 65 (4 O and 1 H)", "LAK": 0.21}, {"member": "cell 2, site 98, Ga 62 (3 O and 1 H)", "note": "Its form leaves a lasting rearrangement of the film.", "r²SCAN": -0.3, "LAK": -0.34, "HSE06": -0.33}, {"member": "cell 3, site 161, Ga 18 (3 O and 1 H)", "note": "Its form leaves a lasting rearrangement of the film.", "r²SCAN": -0.33, "LAK": -0.38, "HSE06": -0.38}, {"member": "cell 3, site 167, Ga 42 (3 O and 1 H)", "note": "Its form relaxes to another structure in HSE06.", "r²SCAN": 0.73, "LAK": 0.7, "HSE06": 0.77}, {"member": "cell 3, site 95, Ga 30 (4 O and 1 H)", "r²SCAN": -0.25, "LAK": -0.27, "HSE06": -0.27}, {"member": "cell 4, site 106, Ga 34 (3 O and 1 H)", "r²SCAN": -0.11, "LAK": -0.1, "HSE06": -0.13}, {"member": "cell 4, site 140, Ga 66 (4 O and 1 H)", "note": "Its form leaves a lasting rearrangement of the film. Its form relaxes to another structure in HSE06.", "r²SCAN": -0.09, "LAK": -0.08, "HSE06": -0.11}, {"member": "cell 4, site 73, Ga 30 (3 O and 1 H)"}, {"member": "cell 5, site 119, Ga 69 (3 O and 1 H)", "r²SCAN": 0.07, "LAK": 0.06, "HSE06": 0.06}, {"member": "cell 5, site 128, Ga 26 (3 O and 1 H)", "r²SCAN": 0.51, "LAK": 0.48, "HSE06": 0.53}, {"member": "cell 5, site 147, Ga 62 (4 O and 1 H)", "note": "Its form lies over another that a wider search found at its site.", "r²SCAN": -0.42, "LAK": -0.43, "HSE06": -0.44}, {"member": "cell 6, site 101, Ga 34 (3 O and 1 H)", "r²SCAN": -0.13, "LAK": -0.12, "HSE06": -0.12}, {"member": "cell 6, site 127, Ga 63 (3 O and 1 H)", "note": "Its form leaves a lasting rearrangement of the film.", "r²SCAN": 0.34, "LAK": 0.34, "HSE06": 0.34}, {"note": "Its form leaves a lasting rearrangement of the film.", "r²SCAN": 0.02, "LAK": 0.03, "HSE06": 0.0}, {"member": "cell 7, site 80, Ga 17 (3 O and 1 H)", "note": "Its form leaves a lasting rearrangement of the film.", "r²SCAN": -0.02, "LAK": -0.06, "HSE06": -0.01}, {"member": "cell 7, site 85, Ga 65 (4 O and 1 H)", "r²SCAN": 0.8, "LAK": 0.84, "HSE06": 0.82}, {"member": "cell 7, site 94, Ga 37 (4 O and 1 H)", "r²SCAN": 0.15, "LAK": 0.17, "HSE06": 0.13}, {"member": "cell 8, site 131, Ga 55 (3 O and 1 H)", "note": "Its form leaves a lasting rearrangement of the film.", "r²SCAN": 0.29, "LAK": 0.26, "HSE06": 0.3}, {"member": "cell 8, site 93, Ga 21 (3 O and 1 H)", "r²SCAN": 0.08, "LAK": 0.05, "HSE06": 0.09}, {"member": "cell 8, site 99, Ga 41 (3 O and 1 H)", "note": "Its form leaves a lasting rearrangement of the film.", "r²SCAN": -0.47, "LAK": -0.51, "HSE06": -0.51}]}, {"quantity": "the Ga 2p shift of a metal with a share of the trapped electrons at charge −1 (with two electrons trapped on metals), with the hole, in eV", "methods_and_checks": ["Plane-wave PAW DFT in VASP 6.6.1, with the potentials In_d, Ga_d_GW, Zn, O and H, at 450 eV, in a periodic amorphous cell of about 72 metal atoms, made self-consistent at the one k-point (¼, ¼, ¼). Each run begins with a rough one in PBEsol, which in a charged cell gives a BRMIX warning, as it starts from neutral atoms. Every run is a single point at a structure that r²SCAN relaxed in our DFT code, in a cell that a learned potential had quenched. A defect's structure is a minimum from a search about one site. It needn't be the lowest there, nor its charge the stable one. The cell has one defect for about 100 O, and a uniform background cancels any charge. Its O are matched to the perfect film's by the least movement, which also names any vacant site, and a distance from the defect is from the nearest of that site and its H. r²SCAN and LAK are meta-GGAs, and HSE06 is a screened hybrid. A shift is a core electron's binding energy, as XPS sees it, less its element's mean in the perfect cell. An initial-state shift has no hole, and is that of the depth of r²SCAN's 1s level, for the metals too. A shift with the hole comes from the cost in total energy of taking an electron from one atom's O 1s, In 3d, Ga 2p or Zn 2p shell and out of the cell, while the valence electrons relax, without spin, and the atoms and the other core electrons are held. That cost less the 1s level's depth is set against its mean over eight O, or two atoms of that metal, drawn at random from the perfect cell, and the difference is added to the initial-state shift. A defect's cell is aligned with the perfect one on the levels of the half of the atoms that lie furthest from the defect. The atoms described are any hydroxyl's O, the nearest metal to any H on metal and, where electrons are trapped, the nearby metal or pair of metals whose spheres gain most s electrons in r²SCAN. Beside an H, those must also match the metals that hold the electrons in our DFT code. If that leaves no O or no metal, the most changed one is added, which is that within 4 Å whose 1s level the defect moves most, up or down. In, Ga and Zn count as bonded to O within 2.65, 2.35 and 2.5 Å, and to H within 2.45, 2.2 and 2.25, and H to O within 1.3. An initial-state shift can have the wrong sign beside a defect: in our first 450 or so defects, r²SCAN's hole added 0.4 to 1.0 eV at a hydroxyl, and took 0.3 to 1.0 eV from a metal with trapped electrons, 0.2 ± 0.1 from a hydride's metal and 0.1 ± 0.2 from an O beside a vacancy. Beside a charged defect that was alone, with no free carriers, the shifts would be roughly 0.2 eV higher for each positive charge and lower for each negative one, which can be 100% of them, and that isn't added. The few drawn atoms leave the zero of the shifts with a hole unsure by about 0.04 eV, or 8% of a shift of 0.5 eV. In five defects' cells, a cutoff of 600 eV or four k-points moved r²SCAN's shifts by at most 0.01 eV, or 2% of their mean size. Between gases, such shifts were within about 5% of those of PySCF with all electrons, though each metal had only two or three gases. No larger cell was tried, and no second code has repeated a film. Against hydroxyls' measured O 1s shifts in eight crystalline hydroxides and oxyhydroxides, r²SCAN's were 14% (0.16 eV) off on average, mostly too small, which passes our bar of 25%. LAK's and HSE06's were 12% off. In amorphous InGaZnO₄, ZnGa₂O₄ and ZnAl₂O₄, seven separations of O 1s from a metal's line, less the same in that metal's own oxide, were 92% (0.23 eV) off in r²SCAN, which misses that bar, though the sources themselves scatter by 0.1 to 0.3 eV. The shifts of metal–metal bonds in GaSe and InSe had the right sign and were 33% too small, but are too few for a test. No shift at a vacancy or a hydride was checked."], "members": [{"member": "cell 1, site 114, Ga 36 (3 O)", "note": "Its form lies over another that a wider search found at its site. Its form is of a sort that in HSE06 is almost never as stable as charge +1, except in Ga-rich films with no In.", "r²SCAN": -0.81, "LAK": -0.85, "HSE06": -0.83}, {"member": "cell 1, site 114, Ga 40 (3 O)", "note": "Its form lies over another that a wider search found at its site. Its form is of a sort that in HSE06 is almost never as stable as charge +1, except in Ga-rich films with no In.", "r²SCAN": -0.3, "LAK": -0.34, "HSE06": -0.34}, {"member": "cell 1, site 151, from a later search, Ga 55 (3 O)", "note": "Its form is of a sort that in HSE06 is almost never as stable as charge +1, except in Ga-rich films with no In.", "r²SCAN": -0.37, "LAK": -0.37, "HSE06": -0.37}, {"member": "cell 1, site 151, from a later search, Ga 58 (4 O)", "note": "Its form is of a sort that in HSE06 is almost never as stable as charge +1, except in Ga-rich films with no In.", "LAK": -0.2, "HSE06": -0.23}, {"member": "cell 1, site 81, Ga 45 (3 O)", "note": "Its form is of a sort that in HSE06 is almost never as stable as charge +1, except in Ga-rich films with no In.", "r²SCAN": -0.45, "LAK": -0.41, "HSE06": -0.46}, {"member": "cell 1, site 81, Ga 60 (4 O)", "note": "Its form is of a sort that in HSE06 is almost never as stable as charge +1, except in Ga-rich films with no In.", "r²SCAN": -0.39, "LAK": -0.4, "HSE06": -0.41}, {"member": "cell 2, site 125, Ga 35 (3 O and 1 H)", "note": "Its form is of a sort that in HSE06 is almost never as stable as charge +1, except in Ga-rich films with no In.", "r²SCAN": -0.48, "LAK": -0.55, "HSE06": -0.51}, {"member": "cell 2, site 98, Ga 34 (3 O)", "note": "Its form leaves a lasting rearrangement of the film. Its form lies over another that a wider search found at its site. Its form is of a sort that in HSE06 is almost never as stable as charge +1, except in Ga-rich films with no In.", "r²SCAN": -0.34, "LAK": -0.38, "HSE06": -0.37}, {"member": "cell 2, site 98, Ga 62 (4 O)", "note": "Its form leaves a lasting rearrangement of the film. Its form lies over another that a wider search found at its site. Its form is of a sort that in HSE06 is almost never as stable as charge +1, except in Ga-rich films with no In.", "r²SCAN": -0.42, "LAK": -0.46, "HSE06": -0.45}, {"member": "cell 3, site 161, Ga 46 (3 O)", "note": "Its form lies over another that a wider search found at its site. Its form is of a sort that in HSE06 is almost never as stable as charge +1, except in Ga-rich films with no In.", "r²SCAN": -0.49, "LAK": -0.48, "HSE06": -0.54}, {"member": "cell 3, site 161, Ga 70 (4 O)", "note": "Its form lies over another that a wider search found at its site. Its form is of a sort that in HSE06 is almost never as stable as charge +1, except in Ga-rich films with no In.", "r²SCAN": -0.85, "LAK": -0.89, "HSE06": -0.9}, {"member": "cell 3, site 167, Ga 17 (3 O)", "note": "Its form is of a sort that in HSE06 is almost never as stable as charge +1, except in Ga-rich films with no In.", "r²SCAN": -0.92, "LAK": -1.01, "HSE06": -0.98}, {"member": "cell 3, site 95, Ga 22 (3 O)", "note": "Its form leaves a lasting rearrangement of the film. Its form lies over another that a wider search found at its site. Its form is of a sort that in HSE06 is almost never as stable as charge +1, except in Ga-rich films with no In.", "r²SCAN": -0.26, "LAK": -0.33, "HSE06": -0.28}, {"member": "cell 4, site 106, Ga 34 (3 O and 1 H)", "note": "Its form is shallow in r²SCAN, and may ionise in a larger cell. Its form lies over another that a wider search found at its site. Its form is of a sort that in HSE06 is almost never as stable as charge +1, except in Ga-rich films with no In.", "r²SCAN": -0.79, "LAK": -0.77, "HSE06": -0.86}, {"member": "cell 4, site 106, Ga 62 (4 O)", "note": "Its form is shallow in r²SCAN, and may ionise in a larger cell. Its form lies over another that a wider search found at its site. Its form is of a sort that in HSE06 is almost never as stable as charge +1, except in Ga-rich films with no In.", "r²SCAN": -0.87, "LAK": -0.89, "HSE06": -0.92}, {"member": "cell 4, site 140, Ga 15 (3 O)", "note": "Its form lies over another that a wider search found at its site. Its form is of a sort that in HSE06 is almost never as stable as charge +1, except in Ga-rich films with no In.", "r²SCAN": -0.66, "LAK": -0.7, "HSE06": -0.72}, {"member": "cell 4, site 140, Ga 40 (3 O)", "note": "Its form lies over another that a wider search found at its site. Its form is of a sort that in HSE06 is almost never as stable as charge +1, except in Ga-rich films with no In.", "r²SCAN": -0.31, "LAK": -0.32, "HSE06": -0.35}, {"member": "cell 4, site 73, Ga 30 (3 O)", "note": "Its form leaves a lasting rearrangement of the film. Its form is of a sort that in HSE06 is almost never as stable as charge +1, except in Ga-rich films with no In.", "r²SCAN": -0.38, "LAK": -0.37, "HSE06": -0.42}, {"member": "cell 4, site 73, Ga 69 (4 O)", "note": "Its form leaves a lasting rearrangement of the film. Its form is of a sort that in HSE06 is almost never as stable as charge +1, except in Ga-rich films with no In.", "r²SCAN": -0.53, "LAK": -0.53, "HSE06": -0.59}, {"member": "cell 5, site 119, Ga 51 (3 O)", "note": "Its form is of a sort that in HSE06 is almost never as stable as charge +1, except in Ga-rich films with no In.", "r²SCAN": -1.17, "LAK": -1.2, "HSE06": -1.24}, {"member": "cell 5, site 119, Ga 69 (3 O and 1 H)", "note": "Its form is of a sort that in HSE06 is almost never as stable as charge +1, except in Ga-rich films with no In.", "r²SCAN": -0.75, "LAK": -0.8, "HSE06": -0.78}, {"member": "cell 5, site 128, Ga 26 (3 O)", "note": "Its form lies over another that a wider search found at its site. Its form is of a sort that in HSE06 is almost never as stable as charge +1, except in Ga-rich films with no In.", "r²SCAN": -0.67, "LAK": -0.74, "HSE06": -0.69}, {"member": "cell 5, site 128, from a later search, Ga 26 (3 O)", "note": "Its form leaves a lasting rearrangement of the film. Its form lies over another that a wider search found at its site. Its form is of a sort that in HSE06 is almost never as stable as charge +1, except in Ga-rich films with no In.", "r²SCAN": -0.46, "LAK": -0.49, "HSE06": -0.47}, {"member": "cell 5, site 147, Ga 36 (3 O and 1 H)", "note": "Its form is of a sort that in HSE06 is almost never as stable as charge +1, except in Ga-rich films with no In.", "r²SCAN": -0.3, "LAK": -0.32, "HSE06": -0.3}, {"member": "cell 5, site 147, Ga 43 (3 O)", "note": "Its form is of a sort that in HSE06 is almost never as stable as charge +1, except in Ga-rich films with no In.", "r²SCAN": -0.86, "LAK": -0.91, "HSE06": -0.9}, {"member": "cell 6, site 101, Ga 24 (3 O and 1 H)", "note": "Its form is shallow in r²SCAN, and may ionise in a larger cell. Its form lies over another that a wider search found at its site. Its form is of a sort that in HSE06 is almost never as stable as charge +1, except in Ga-rich films with no In. Its form relaxes to another structure in HSE06.", "r²SCAN": -1.35, "LAK": -1.4, "HSE06": -1.44}, {"member": "cell 6, site 101, Ga 34 (3 O)", "note": "Its form is shallow in r²SCAN, and may ionise in a larger cell. Its form lies over another that a wider search found at its site. Its form is of a sort that in HSE06 is almost never as stable as charge +1, except in Ga-rich films with no In. Its form relaxes to another structure in HSE06.", "r²SCAN": -1.51, "LAK": -1.52, "HSE06": -1.6}, {"member": "cell 6, site 101, from a later search, Ga 24 (3 O)", "note": "Its form lies over another that a wider search found at its site. Its form is of a sort that in HSE06 is almost never as stable as charge +1, except in Ga-rich films with no In.", "r²SCAN": -1.19, "LAK": -1.26, "HSE06": -1.27}, {"member": "cell 6, site 127, Ga 13 (3 O)", "note": "Its form lies over another that a wider search found at its site. Its form is of a sort that in HSE06 is almost never as stable as charge +1, except in Ga-rich films with no In.", "r²SCAN": -0.67, "LAK": -0.71, "HSE06": -0.72}, {"member": "cell 6, site 127, Ga 63 (3 O and 1 H)", "note": "Its form lies over another that a wider search found at its site. Its form is of a sort that in HSE06 is almost never as stable as charge +1, except in Ga-rich films with no In.", "r²SCAN": -0.6, "LAK": -0.64, "HSE06": -0.66}, {"member": "cell 6, site 127, from a later search, Ga 13 (3 O)", "note": "Its form is of a sort that in HSE06 is almost never as stable as charge +1, except in Ga-rich films with no In.", "r²SCAN": -0.6, "LAK": -0.65, "HSE06": -0.66}, {"member": "cell 6, site 127, from a later search, Ga 63 (3 O and 1 H)", "note": "Its form is of a sort that in HSE06 is almost never as stable as charge +1, except in Ga-rich films with no In.", "r²SCAN": -0.56, "LAK": -0.59, "HSE06": -0.62}, {"note": "Its form is shallow in r²SCAN, and may ionise in a larger cell. Its form lies over another that a wider search found at its site. Its form is of a sort that in HSE06 is almost never as stable as charge +1, except in Ga-rich films with no In.", "r²SCAN": -0.7, "LAK": -0.72, "HSE06": -0.74}, {"member": "cell 7, site 80, Ga 69 (2 O and 1 H)", "note": "Its form lies over another that a wider search found at its site. Its form is of a sort that in HSE06 is almost never as stable as charge +1, except in Ga-rich films with no In.", "r²SCAN": -0.62, "LAK": -0.68, "HSE06": -0.64}, {"member": "cell 7, site 80, from a later search, Ga 23 (3 O)", "note": "Its form is of a sort that in HSE06 is almost never as stable as charge +1, except in Ga-rich films with no In.", "r²SCAN": -0.51, "LAK": -0.54, "HSE06": -0.56}, {"member": "cell 7, site 80, from a later search, Ga 69 (2 O and 1 H)", "note": "Its form is of a sort that in HSE06 is almost never as stable as charge +1, except in Ga-rich films with no In.", "r²SCAN": -0.46, "LAK": -0.5, "HSE06": -0.48}, {"member": "cell 7, site 85, Ga 65 (3 O)", "note": "Its form is of a sort that in HSE06 is almost never as stable as charge +1, except in Ga-rich films with no In.", "r²SCAN": -0.16, "LAK": -0.16, "HSE06": -0.19}, {"member": "cell 7, site 94, Ga 40 (3 O)", "note": "Its form is shallow in r²SCAN, and may ionise in a larger cell. Its form lies over another that a wider search found at its site. Its form is of a sort that in HSE06 is almost never as stable as charge +1, except in Ga-rich films with no In.", "r²SCAN": -0.85, "LAK": -0.86, "HSE06": -0.96}, {"member": "cell 8, site 131, Ga 48 (3 O)", "note": "Its form is of a sort that in HSE06 is almost never as stable as charge +1, except in Ga-rich films with no In.", "r²SCAN": -0.62, "LAK": -0.65, "HSE06": -0.65}, {"member": "cell 8, site 131, Ga 65 (3 O)", "note": "Its form is of a sort that in HSE06 is almost never as stable as charge +1, except in Ga-rich films with no In.", "r²SCAN": -0.49, "LAK": -0.52, "HSE06": -0.53}, {"member": "cell 8, site 93, Ga 21 (3 O)", "note": "Its form is of a sort that in HSE06 is almost never as stable as charge +1, except in Ga-rich films with no In.", "r²SCAN": -0.51, "LAK": -0.61, "HSE06": -0.54}, {"member": "cell 8, site 99, Ga 26 (3 O and 1 H)", "note": "Its form is of a sort that in HSE06 is almost never as stable as charge +1, except in Ga-rich films with no In.", "r²SCAN": -0.27, "LAK": -0.33, "HSE06": -0.25}]}, {"quantity": "the Ga 2p shift of the nearest metal to an H on metal at charge −1 (with two electrons trapped on metals), with the hole, in eV", "methods_and_checks": ["Plane-wave PAW DFT in VASP 6.6.1, with the potentials In_d, Ga_d_GW, Zn, O and H, at 450 eV, in a periodic amorphous cell of about 72 metal atoms, made self-consistent at the one k-point (¼, ¼, ¼). Each run begins with a rough one in PBEsol, which in a charged cell gives a BRMIX warning, as it starts from neutral atoms. Every run is a single point at a structure that r²SCAN relaxed in our DFT code, in a cell that a learned potential had quenched. A defect's structure is a minimum from a search about one site. It needn't be the lowest there, nor its charge the stable one. The cell has one defect for about 100 O, and a uniform background cancels any charge. Its O are matched to the perfect film's by the least movement, which also names any vacant site, and a distance from the defect is from the nearest of that site and its H. r²SCAN and LAK are meta-GGAs, and HSE06 is a screened hybrid. A shift is a core electron's binding energy, as XPS sees it, less its element's mean in the perfect cell. An initial-state shift has no hole, and is that of the depth of r²SCAN's 1s level, for the metals too. A shift with the hole comes from the cost in total energy of taking an electron from one atom's O 1s, In 3d, Ga 2p or Zn 2p shell and out of the cell, while the valence electrons relax, without spin, and the atoms and the other core electrons are held. That cost less the 1s level's depth is set against its mean over eight O, or two atoms of that metal, drawn at random from the perfect cell, and the difference is added to the initial-state shift. A defect's cell is aligned with the perfect one on the levels of the half of the atoms that lie furthest from the defect. The atoms described are any hydroxyl's O, the nearest metal to any H on metal and, where electrons are trapped, the nearby metal or pair of metals whose spheres gain most s electrons in r²SCAN. Beside an H, those must also match the metals that hold the electrons in our DFT code. If that leaves no O or no metal, the most changed one is added, which is that within 4 Å whose 1s level the defect moves most, up or down. In, Ga and Zn count as bonded to O within 2.65, 2.35 and 2.5 Å, and to H within 2.45, 2.2 and 2.25, and H to O within 1.3. An initial-state shift can have the wrong sign beside a defect: in our first 450 or so defects, r²SCAN's hole added 0.4 to 1.0 eV at a hydroxyl, and took 0.3 to 1.0 eV from a metal with trapped electrons, 0.2 ± 0.1 from a hydride's metal and 0.1 ± 0.2 from an O beside a vacancy. Beside a charged defect that was alone, with no free carriers, the shifts would be roughly 0.2 eV higher for each positive charge and lower for each negative one, which can be 100% of them, and that isn't added. The few drawn atoms leave the zero of the shifts with a hole unsure by about 0.04 eV, or 8% of a shift of 0.5 eV. In five defects' cells, a cutoff of 600 eV or four k-points moved r²SCAN's shifts by at most 0.01 eV, or 2% of their mean size. Between gases, such shifts were within about 5% of those of PySCF with all electrons, though each metal had only two or three gases. No larger cell was tried, and no second code has repeated a film. Against hydroxyls' measured O 1s shifts in eight crystalline hydroxides and oxyhydroxides, r²SCAN's were 14% (0.16 eV) off on average, mostly too small, which passes our bar of 25%. LAK's and HSE06's were 12% off. In amorphous InGaZnO₄, ZnGa₂O₄ and ZnAl₂O₄, seven separations of O 1s from a metal's line, less the same in that metal's own oxide, were 92% (0.23 eV) off in r²SCAN, which misses that bar, though the sources themselves scatter by 0.1 to 0.3 eV. The shifts of metal–metal bonds in GaSe and InSe had the right sign and were 33% too small, but are too few for a test. No shift at a vacancy or a hydride was checked."], "members": [{"member": "cell 1, site 114, Ga 38 (4 O and 1 H)", "note": "Its form lies over another that a wider search found at its site. Its form is of a sort that in HSE06 is almost never as stable as charge +1, except in Ga-rich films with no In.", "r²SCAN": -0.29, "LAK": -0.29, "HSE06": -0.29}, {"member": "cell 1, site 151, Ga 58 (4 O and 1 H)", "note": "Its form lies over another that a wider search found at its site. Its form is of a sort that in HSE06 is almost never as stable as charge +1, except in Ga-rich films with no In.", "r²SCAN": 0.11, "LAK": 0.16, "HSE06": 0.13}, {"member": "cell 1, site 151, from a later search, Ga 71 (4 O and 1 H)", "note": "Its form is of a sort that in HSE06 is almost never as stable as charge +1, except in Ga-rich films with no In.", "r²SCAN": -0.27, "LAK": -0.26, "HSE06": -0.29}, {"member": "cell 1, site 81, Ga 23 (4 O and 1 H)", "note": "Its form is of a sort that in HSE06 is almost never as stable as charge +1, except in Ga-rich films with no In.", "r²SCAN": -0.38, "LAK": -0.37, "HSE06": -0.39}, {"member": "cell 2, site 125, Ga 48 (4 O and 1 H)", "note": "Its form is of a sort that in HSE06 is almost never as stable as charge +1, except in Ga-rich films with no In.", "r²SCAN": 0.03, "LAK": 0.01, "HSE06": 0.04}, {"member": "cell 2, site 177, Ga 65 (4 O and 1 H)", "note": "Its form is of a sort that in HSE06 is almost never as stable as charge +1, except in Ga-rich films with no In.", "r²SCAN": -0.14, "LAK": -0.16, "HSE06": -0.18}, {"member": "cell 2, site 98, Ga 66 (4 O and 1 H)", "note": "Its form leaves a lasting rearrangement of the film. Its form lies over another that a wider search found at its site. Its form is of a sort that in HSE06 is almost never as stable as charge +1, except in Ga-rich films with no In.", "r²SCAN": -0.14, "LAK": -0.17, "HSE06": -0.18}, {"member": "cell 3, site 161, Ga 18 (3 O and 1 H)", "note": "Its form lies over another that a wider search found at its site. Its form is of a sort that in HSE06 is almost never as stable as charge +1, except in Ga-rich films with no In.", "r²SCAN": -0.49, "LAK": -0.54, "HSE06": -0.55}, {"member": "cell 3, site 167, Ga 42 (3 O and 1 H)", "note": "Its form is of a sort that in HSE06 is almost never as stable as charge +1, except in Ga-rich films with no In.", "r²SCAN": 0.26, "HSE06": 0.26}, {"member": "cell 3, site 95, Ga 39 (3 O and 1 H)", "note": "Its form leaves a lasting rearrangement of the film. Its form lies over another that a wider search found at its site. Its form is of a sort that in HSE06 is almost never as stable as charge +1, except in Ga-rich films with no In.", "r²SCAN": 0.54, "LAK": 0.56, "HSE06": 0.56}, {"member": "cell 4, site 106, Ga 22 (5 O and 1 H)", "note": "Its form is shallow in r²SCAN, and may ionise in a larger cell. Its form lies over another that a wider search found at its site. Its form is of a sort that in HSE06 is almost never as stable as charge +1, except in Ga-rich films with no In.", "r²SCAN": -0.93, "LAK": -0.9, "HSE06": -1.01}, {"member": "cell 4, site 140, Ga 29 (4 O and 1 H)", "note": "Its form lies over another that a wider search found at its site. Its form is of a sort that in HSE06 is almost never as stable as charge +1, except in Ga-rich films with no In.", "r²SCAN": -0.19, "LAK": -0.17, "HSE06": -0.2}, {"member": "cell 4, site 73, Ga 42 (3 O and 1 H)", "note": "Its form leaves a lasting rearrangement of the film. Its form is of a sort that in HSE06 is almost never as stable as charge +1, except in Ga-rich films with no In.", "r²SCAN": -0.12, "LAK": -0.11, "HSE06": -0.15}, {"member": "cell 5, site 128, Ga 66 (3 O and 1 H)", "note": "Its form lies over another that a wider search found at its site. Its form is of a sort that in HSE06 is almost never as stable as charge +1, except in Ga-rich films with no In.", "r²SCAN": -0.01, "LAK": -0.02, "HSE06": -0.03}, {"member": "cell 5, site 147, Ga 62 (3 O and 1 H)", "note": "Its form is of a sort that in HSE06 is almost never as stable as charge +1, except in Ga-rich films with no In.", "r²SCAN": -0.45, "LAK": -0.46, "HSE06": -0.48}, {"member": "cell 6, site 101, from a later search, Ga 34 (3 O and 1 H)", "note": "Its form lies over another that a wider search found at its site. Its form is of a sort that in HSE06 is almost never as stable as charge +1, except in Ga-rich films with no In.", "r²SCAN": -0.98, "LAK": -1.0, "HSE06": -1.06}, {"member": "cell 7, site 80, Ga 17 (4 O and 1 H)", "note": "Its form lies over another that a wider search found at its site. Its form is of a sort that in HSE06 is almost never as stable as charge +1, except in Ga-rich films with no In.", "r²SCAN": -0.36, "LAK": -0.37, "HSE06": -0.37}, {"member": "cell 7, site 85, Ga 56 (3 O and 1 H)", "note": "Its form is of a sort that in HSE06 is almost never as stable as charge +1, except in Ga-rich films with no In.", "LAK": -0.26, "HSE06": -0.28}, {"member": "cell 7, site 94, Ga 37 (3 O and 1 H)", "note": "Its form is shallow in r²SCAN, and may ionise in a larger cell. Its form lies over another that a wider search found at its site. Its form is of a sort that in HSE06 is almost never as stable as charge +1, except in Ga-rich films with no In.", "r²SCAN": -0.02, "LAK": 0.0, "HSE06": -0.06}, {"member": "cell 8, site 131, Ga 55 (4 O and 1 H)", "note": "Its form is of a sort that in HSE06 is almost never as stable as charge +1, except in Ga-rich films with no In.", "r²SCAN": 0.08, "LAK": 0.09, "HSE06": 0.09}, {"member": "cell 8, site 93, Ga 16 (3 O and 1 H)", "note": "Its form is of a sort that in HSE06 is almost never as stable as charge +1, except in Ga-rich films with no In.", "r²SCAN": -0.4, "LAK": -0.42, "HSE06": -0.45}, {"member": "cell 8, site 99, Ga 41 (3 O and 1 H)", "note": "Its form is of a sort that in HSE06 is almost never as stable as charge +1, except in Ga-rich films with no In.", "r²SCAN": -0.64, "LAK": -0.69, "HSE06": -0.69}]}, {"quantity": "the O 1s shift of the most changed O within 4 Å at charge +1, with the hole, in eV", "methods_and_checks": ["Plane-wave PAW DFT in VASP 6.6.1, with the potentials In_d, Ga_d_GW, Zn, O and H, at 450 eV, in a periodic amorphous cell of about 72 metal atoms, made self-consistent at the one k-point (¼, ¼, ¼). Each run begins with a rough one in PBEsol, which in a charged cell gives a BRMIX warning, as it starts from neutral atoms. Every run is a single point at a structure that r²SCAN relaxed in our DFT code, in a cell that a learned potential had quenched. A defect's structure is a minimum from a search about one site. It needn't be the lowest there, nor its charge the stable one. The cell has one defect for about 100 O, and a uniform background cancels any charge. Its O are matched to the perfect film's by the least movement, which also names any vacant site, and a distance from the defect is from the nearest of that site and its H. r²SCAN and LAK are meta-GGAs, and HSE06 is a screened hybrid. A shift is a core electron's binding energy, as XPS sees it, less its element's mean in the perfect cell. An initial-state shift has no hole, and is that of the depth of r²SCAN's 1s level, for the metals too. A shift with the hole comes from the cost in total energy of taking an electron from one atom's O 1s, In 3d, Ga 2p or Zn 2p shell and out of the cell, while the valence electrons relax, without spin, and the atoms and the other core electrons are held. That cost less the 1s level's depth is set against its mean over eight O, or two atoms of that metal, drawn at random from the perfect cell, and the difference is added to the initial-state shift. A defect's cell is aligned with the perfect one on the levels of the half of the atoms that lie furthest from the defect. The atoms described are any hydroxyl's O, the nearest metal to any H on metal and, where electrons are trapped, the nearby metal or pair of metals whose spheres gain most s electrons in r²SCAN. Beside an H, those must also match the metals that hold the electrons in our DFT code. If that leaves no O or no metal, the most changed one is added, which is that within 4 Å whose 1s level the defect moves most, up or down. In, Ga and Zn count as bonded to O within 2.65, 2.35 and 2.5 Å, and to H within 2.45, 2.2 and 2.25, and H to O within 1.3. An initial-state shift can have the wrong sign beside a defect: in our first 450 or so defects, r²SCAN's hole added 0.4 to 1.0 eV at a hydroxyl, and took 0.3 to 1.0 eV from a metal with trapped electrons, 0.2 ± 0.1 from a hydride's metal and 0.1 ± 0.2 from an O beside a vacancy. Beside a charged defect that was alone, with no free carriers, the shifts would be roughly 0.2 eV higher for each positive charge and lower for each negative one, which can be 100% of them, and that isn't added. The few drawn atoms leave the zero of the shifts with a hole unsure by about 0.04 eV, or 8% of a shift of 0.5 eV. In five defects' cells, a cutoff of 600 eV or four k-points moved r²SCAN's shifts by at most 0.01 eV, or 2% of their mean size. Between gases, such shifts were within about 5% of those of PySCF with all electrons, though each metal had only two or three gases. No larger cell was tried, and no second code has repeated a film. Against hydroxyls' measured O 1s shifts in eight crystalline hydroxides and oxyhydroxides, r²SCAN's were 14% (0.16 eV) off on average, mostly too small, which passes our bar of 25%. LAK's and HSE06's were 12% off. In amorphous InGaZnO₄, ZnGa₂O₄ and ZnAl₂O₄, seven separations of O 1s from a metal's line, less the same in that metal's own oxide, were 92% (0.23 eV) off in r²SCAN, which misses that bar, though the sources themselves scatter by 0.1 to 0.3 eV. The shifts of metal–metal bonds in GaSe and InSe had the right sign and were 33% too small, but are too few for a test. No shift at a vacancy or a hydride was checked."], "members": [{"member": "cell 1, site 114, O 104 (Ga3)", "r²SCAN": 0.38, "LAK": 0.38, "HSE06": 0.39}, {"member": "cell 1, site 151, O 168 (InGa2)", "r²SCAN": 0.61, "LAK": 0.64, "HSE06": 0.65}, {"member": "cell 1, site 81, O 101 (Ga3)", "r²SCAN": 0.25, "LAK": 0.26, "HSE06": 0.25}, {"member": "cell 2, site 125, O 117 (Ga3)", "r²SCAN": 0.41, "LAK": 0.43, "HSE06": 0.43}, {"member": "cell 2, site 177, O 130 (In2Ga)", "r²SCAN": -0.51, "LAK": -0.51, "HSE06": -0.5}, {"member": "cell 2, site 98, O 133 (InGa3)", "note": "Its form leaves a lasting rearrangement of the film.", "r²SCAN": 0.51, "LAK": 0.53, "HSE06": 0.53}, {"member": "cell 3, site 161, O 132 (InGa2)", "note": "Its form leaves a lasting rearrangement of the film.", "r²SCAN": 0.19, "LAK": 0.21}, {"member": "cell 3, site 167, O 89 (Ga3)", "note": "Its form relaxes to another structure in HSE06.", "r²SCAN": 0.34, "LAK": 0.36, "HSE06": 0.36}, {"member": "cell 3, site 95, O 114 (Ga3)", "r²SCAN": -0.23, "HSE06": -0.23}, {"member": "cell 4, site 106, O 77 (Ga3)", "r²SCAN": 0.54, "LAK": 0.55, "HSE06": 0.56}, {"member": "cell 4, site 140, O 154 (Ga3)", "note": "Its form leaves a lasting rearrangement of the film. Its form relaxes to another structure in HSE06.", "r²SCAN": -0.03, "LAK": -0.05, "HSE06": -0.04}, {"member": "cell 4, site 73, O 148 (Ga3)", "r²SCAN": 0.26, "LAK": 0.26, "HSE06": 0.28}, {"member": "cell 5, site 119, O 137 (In2Ga2)", "r²SCAN": 0.86, "LAK": 0.86, "HSE06": 0.91}, {"member": "cell 5, site 128, O 120 (InGa2)", "r²SCAN": 0.6, "LAK": 0.61, "HSE06": 0.62}, {"member": "cell 5, site 147, O 87 (Ga3)", "note": "Its form lies over another that a wider search found at its site.", "r²SCAN": 0.16, "LAK": 0.18, "HSE06": 0.17}, {"member": "cell 6, site 101, O 108 (InGa2)", "r²SCAN": 0.29, "LAK": 0.29, "HSE06": 0.31}, {"member": "cell 6, site 127, O 137 (InGa2)", "note": "Its form leaves a lasting rearrangement of the film.", "r²SCAN": -0.28, "LAK": -0.3, "HSE06": -0.28}, {"note": "Its form leaves a lasting rearrangement of the film."}, {"member": "cell 7, site 80, O 171 (InGa2)", "note": "Its form leaves a lasting rearrangement of the film.", "r²SCAN": -0.23, "LAK": -0.23, "HSE06": -0.23}, {"member": "cell 7, site 85, O 140 (InGa2)", "r²SCAN": 0.49, "LAK": 0.51, "HSE06": 0.53}, {"member": "cell 7, site 94, O 156 (Ga3)", "r²SCAN": 0.58, "LAK": 0.6, "HSE06": 0.6}, {"member": "cell 8, site 131, O 87 (InGa2)", "note": "Its form leaves a lasting rearrangement of the film.", "r²SCAN": 0.26, "LAK": 0.29, "HSE06": 0.27}, {"member": "cell 8, site 93, O 148 (InGa2)", "r²SCAN": 0.27, "LAK": 0.28, "HSE06": 0.29}, {"member": "cell 8, site 99, O 132 (InGa2)", "note": "Its form leaves a lasting rearrangement of the film.", "r²SCAN": 0.44, "LAK": 0.46, "HSE06": 0.47}]}, {"quantity": "the O 1s shift of the most changed O within 4 Å at charge −1 (with two electrons trapped on metals), with the hole, in eV", "methods_and_checks": ["Plane-wave PAW DFT in VASP 6.6.1, with the potentials In_d, Ga_d_GW, Zn, O and H, at 450 eV, in a periodic amorphous cell of about 72 metal atoms, made self-consistent at the one k-point (¼, ¼, ¼). Each run begins with a rough one in PBEsol, which in a charged cell gives a BRMIX warning, as it starts from neutral atoms. Every run is a single point at a structure that r²SCAN relaxed in our DFT code, in a cell that a learned potential had quenched. A defect's structure is a minimum from a search about one site. It needn't be the lowest there, nor its charge the stable one. The cell has one defect for about 100 O, and a uniform background cancels any charge. Its O are matched to the perfect film's by the least movement, which also names any vacant site, and a distance from the defect is from the nearest of that site and its H. r²SCAN and LAK are meta-GGAs, and HSE06 is a screened hybrid. A shift is a core electron's binding energy, as XPS sees it, less its element's mean in the perfect cell. An initial-state shift has no hole, and is that of the depth of r²SCAN's 1s level, for the metals too. A shift with the hole comes from the cost in total energy of taking an electron from one atom's O 1s, In 3d, Ga 2p or Zn 2p shell and out of the cell, while the valence electrons relax, without spin, and the atoms and the other core electrons are held. That cost less the 1s level's depth is set against its mean over eight O, or two atoms of that metal, drawn at random from the perfect cell, and the difference is added to the initial-state shift. A defect's cell is aligned with the perfect one on the levels of the half of the atoms that lie furthest from the defect. The atoms described are any hydroxyl's O, the nearest metal to any H on metal and, where electrons are trapped, the nearby metal or pair of metals whose spheres gain most s electrons in r²SCAN. Beside an H, those must also match the metals that hold the electrons in our DFT code. If that leaves no O or no metal, the most changed one is added, which is that within 4 Å whose 1s level the defect moves most, up or down. In, Ga and Zn count as bonded to O within 2.65, 2.35 and 2.5 Å, and to H within 2.45, 2.2 and 2.25, and H to O within 1.3. An initial-state shift can have the wrong sign beside a defect: in our first 450 or so defects, r²SCAN's hole added 0.4 to 1.0 eV at a hydroxyl, and took 0.3 to 1.0 eV from a metal with trapped electrons, 0.2 ± 0.1 from a hydride's metal and 0.1 ± 0.2 from an O beside a vacancy. Beside a charged defect that was alone, with no free carriers, the shifts would be roughly 0.2 eV higher for each positive charge and lower for each negative one, which can be 100% of them, and that isn't added. The few drawn atoms leave the zero of the shifts with a hole unsure by about 0.04 eV, or 8% of a shift of 0.5 eV. In five defects' cells, a cutoff of 600 eV or four k-points moved r²SCAN's shifts by at most 0.01 eV, or 2% of their mean size. Between gases, such shifts were within about 5% of those of PySCF with all electrons, though each metal had only two or three gases. No larger cell was tried, and no second code has repeated a film. Against hydroxyls' measured O 1s shifts in eight crystalline hydroxides and oxyhydroxides, r²SCAN's were 14% (0.16 eV) off on average, mostly too small, which passes our bar of 25%. LAK's and HSE06's were 12% off. In amorphous InGaZnO₄, ZnGa₂O₄ and ZnAl₂O₄, seven separations of O 1s from a metal's line, less the same in that metal's own oxide, were 92% (0.23 eV) off in r²SCAN, which misses that bar, though the sources themselves scatter by 0.1 to 0.3 eV. The shifts of metal–metal bonds in GaSe and InSe had the right sign and were 33% too small, but are too few for a test. No shift at a vacancy or a hydride was checked."], "members": [{"member": "cell 1, site 114, O 87 (Ga3)", "note": "Its form lies over another that a wider search found at its site. Its form is of a sort that in HSE06 is almost never as stable as charge +1, except in Ga-rich films with no In.", "r²SCAN": -0.9, "LAK": -0.94, "HSE06": -0.95}, {"member": "cell 1, site 151, O 170 (Ga2)", "note": "Its form lies over another that a wider search found at its site. Its form is of a sort that in HSE06 is almost never as stable as charge +1, except in Ga-rich films with no In.", "r²SCAN": -0.89, "LAK": -0.88, "HSE06": -0.92}, {"member": "cell 1, site 151, from a later search, O 98 (Ga3)", "note": "Its form is of a sort that in HSE06 is almost never as stable as charge +1, except in Ga-rich films with no In.", "r²SCAN": -0.14, "LAK": -0.14, "HSE06": -0.15}, {"member": "cell 1, site 81, O 101 (Ga4)", "note": "Its form is of a sort that in HSE06 is almost never as stable as charge +1, except in Ga-rich films with no In.", "r²SCAN": -0.25, "LAK": -0.23, "HSE06": -0.26}, {"member": "cell 2, site 125, O 117 (Ga3)", "note": "Its form is of a sort that in HSE06 is almost never as stable as charge +1, except in Ga-rich films with no In.", "r²SCAN": 0.14, "LAK": 0.16, "HSE06": 0.16}, {"member": "cell 2, site 177, O 130 (In2Ga)", "note": "Its form is of a sort that in HSE06 is almost never as stable as charge +1, except in Ga-rich films with no In.", "r²SCAN": -0.8, "LAK": -0.82, "HSE06": -0.81}, {"member": "cell 2, site 98, O 178 (Ga3)", "note": "Its form leaves a lasting rearrangement of the film. Its form lies over another that a wider search found at its site. Its form is of a sort that in HSE06 is almost never as stable as charge +1, except in Ga-rich films with no In.", "r²SCAN": -0.04, "LAK": -0.05, "HSE06": -0.03}, {"member": "cell 3, site 161, O 129 (Ga3)", "note": "Its form lies over another that a wider search found at its site. Its form is of a sort that in HSE06 is almost never as stable as charge +1, except in Ga-rich films with no In.", "r²SCAN": -0.13, "LAK": -0.12, "HSE06": -0.15}, {"member": "cell 3, site 167, O 89 (Ga3)", "note": "Its form is of a sort that in HSE06 is almost never as stable as charge +1, except in Ga-rich films with no In.", "r²SCAN": 0.44, "LAK": 0.46, "HSE06": 0.45}, {"member": "cell 3, site 95, O 104 (Ga3)", "note": "Its form leaves a lasting rearrangement of the film. Its form lies over another that a wider search found at its site. Its form is of a sort that in HSE06 is almost never as stable as charge +1, except in Ga-rich films with no In.", "r²SCAN": -0.14, "LAK": -0.13, "HSE06": -0.13}, {"member": "cell 4, site 106, O 82 (Ga3)", "note": "Its form is shallow in r²SCAN, and may ionise in a larger cell. Its form lies over another that a wider search found at its site. Its form is of a sort that in HSE06 is almost never as stable as charge +1, except in Ga-rich films with no In.", "r²SCAN": -0.16, "LAK": -0.18, "HSE06": -0.19}, {"member": "cell 4, site 140, O 140 (InGa2)", "note": "Its form lies over another that a wider search found at its site. Its form is of a sort that in HSE06 is almost never as stable as charge +1, except in Ga-rich films with no In.", "r²SCAN": -0.93, "LAK": -0.96, "HSE06": -0.98}, {"member": "cell 4, site 73, O 177 (Ga3)", "note": "Its form leaves a lasting rearrangement of the film. Its form is of a sort that in HSE06 is almost never as stable as charge +1, except in Ga-rich films with no In.", "r²SCAN": 0.96, "LAK": 0.98, "HSE06": 0.99}, {"member": "cell 5, site 119, O 158 (InGa2)", "note": "Its form is of a sort that in HSE06 is almost never as stable as charge +1, except in Ga-rich films with no In.", "r²SCAN": -0.49, "LAK": -0.51, "HSE06": -0.52}, {"member": "cell 5, site 128, O 140 (InGa2)", "note": "Its form lies over another that a wider search found at its site. Its form is of a sort that in HSE06 is almost never as stable as charge +1, except in Ga-rich films with no In.", "r²SCAN": -0.2, "LAK": -0.2, "HSE06": -0.2}, {"member": "cell 5, site 128, from a later search, O 140 (InGa2)", "note": "Its form leaves a lasting rearrangement of the film. Its form lies over another that a wider search found at its site. Its form is of a sort that in HSE06 is almost never as stable as charge +1, except in Ga-rich films with no In.", "r²SCAN": -0.54, "LAK": -0.57, "HSE06": -0.55}, {"member": "cell 5, site 147, O 93 (InGa2)", "note": "Its form is of a sort that in HSE06 is almost never as stable as charge +1, except in Ga-rich films with no In.", "r²SCAN": -0.5, "LAK": -0.52, "HSE06": -0.5}, {"member": "cell 6, site 101, O 132 (InGa2)", "note": "Its form is shallow in r²SCAN, and may ionise in a larger cell. Its form lies over another that a wider search found at its site. Its form is of a sort that in HSE06 is almost never as stable as charge +1, except in Ga-rich films with no In. Its form relaxes to another structure in HSE06.", "r²SCAN": -1.05, "LAK": -1.09, "HSE06": -1.1}, {"member": "cell 6, site 101, from a later search, O 108 (Ga2)", "note": "Its form lies over another that a wider search found at its site. Its form is of a sort that in HSE06 is almost never as stable as charge +1, except in Ga-rich films with no In.", "r²SCAN": -1.38, "LAK": -1.42, "HSE06": -1.45}, {"member": "cell 6, site 127, O 143 (InGa2)", "note": "Its form lies over another that a wider search found at its site. Its form is of a sort that in HSE06 is almost never as stable as charge +1, except in Ga-rich films with no In.", "r²SCAN": -0.72, "LAK": -0.75, "HSE06": -0.75}, {"member": "cell 6, site 127, from a later search, O 148 (InGa2)", "note": "Its form is of a sort that in HSE06 is almost never as stable as charge +1, except in Ga-rich films with no In.", "r²SCAN": 0.13, "LAK": 0.16, "HSE06": 0.15}, {"note": "Its form is shallow in r²SCAN, and may ionise in a larger cell. Its form lies over another that a wider search found at its site. Its form is of a sort that in HSE06 is almost never as stable as charge +1, except in Ga-rich films with no In.", "r²SCAN": -0.46, "LAK": -0.51, "HSE06": -0.5}, {"member": "cell 7, site 80, O 155 (Ga3)", "note": "Its form lies over another that a wider search found at its site. Its form is of a sort that in HSE06 is almost never as stable as charge +1, except in Ga-rich films with no In.", "r²SCAN": -0.4, "LAK": -0.41, "HSE06": -0.41}, {"member": "cell 7, site 80, from a later search, O 155 (Ga3)", "note": "Its form is of a sort that in HSE06 is almost never as stable as charge +1, except in Ga-rich films with no In.", "r²SCAN": -0.65, "LAK": -0.68, "HSE06": -0.68}, {"member": "cell 7, site 85, O 127 (In2Ga)", "note": "Its form is of a sort that in HSE06 is almost never as stable as charge +1, except in Ga-rich films with no In.", "r²SCAN": -0.93, "LAK": -0.94, "HSE06": -0.96}, {"member": "cell 7, site 94, O 177 (InGa3)", "note": "Its form is shallow in r²SCAN, and may ionise in a larger cell. Its form lies over another that a wider search found at its site. Its form is of a sort that in HSE06 is almost never as stable as charge +1, except in Ga-rich films with no In.", "r²SCAN": 0.17, "LAK": 0.15, "HSE06": 0.13}, {"member": "cell 8, site 131, O 170 (InGa2)", "note": "Its form is of a sort that in HSE06 is almost never as stable as charge +1, except in Ga-rich films with no In.", "r²SCAN": -0.95, "LAK": -0.97, "HSE06": -0.99}, {"member": "cell 8, site 93, O 148 (In2Ga2)", "note": "Its form is of a sort that in HSE06 is almost never as stable as charge +1, except in Ga-rich films with no In.", "r²SCAN": -0.21, "LAK": -0.21, "HSE06": -0.21}, {"member": "cell 8, site 99, O 132 (InGa2)", "note": "Its form is of a sort that in HSE06 is almost never as stable as charge +1, except in Ga-rich films with no In.", "r²SCAN": -0.74, "LAK": -0.75, "HSE06": -0.77}], "agreement": {"margin": 0.05, "all methods": {"on_each_member's_sign": {"agree": 28, "disagree": 0, "too_close_to_tell": 1}, "on_each_pair's_order": {"agree": 372, "disagree": 0, "too_close_to_tell": 34}}, "LAK against r²SCAN": {"on_each_member's_sign": {"agree": 28, "disagree": 0, "too_close_to_tell": 1}, "on_each_pair's_order": {"agree": 376, "disagree": 0, "too_close_to_tell": 30}, "mean_difference": -0.0107, "mean_absolute_difference_as_percent_of_the_mean_size": 3.8, "mean_absolute_difference_in_changes_between_members_as_percent_of_their_mean_size": 4.4}, "HSE06 against r²SCAN": {"on_each_member's_sign": {"agree": 28, "disagree": 0, "too_close_to_tell": 1}, "on_each_pair's_order": {"agree": 373, "disagree": 0, "too_close_to_tell": 33}, "mean_difference": -0.0179, "mean_absolute_difference_as_percent_of_the_mean_size": 4.7, "mean_absolute_difference_in_changes_between_members_as_percent_of_their_mean_size": 5.0}}}, {"quantity": "the In 3d shift of a metal with a share of the trapped electrons at charge −1 (with two electrons trapped on metals), with the hole, in eV", "methods_and_checks": ["Plane-wave PAW DFT in VASP 6.6.1, with the potentials In_d, Ga_d_GW, Zn, O and H, at 450 eV, in a periodic amorphous cell of about 72 metal atoms, made self-consistent at the one k-point (¼, ¼, ¼). Each run begins with a rough one in PBEsol, which in a charged cell gives a BRMIX warning, as it starts from neutral atoms. Every run is a single point at a structure that r²SCAN relaxed in our DFT code, in a cell that a learned potential had quenched. A defect's structure is a minimum from a search about one site. It needn't be the lowest there, nor its charge the stable one. The cell has one defect for about 100 O, and a uniform background cancels any charge. Its O are matched to the perfect film's by the least movement, which also names any vacant site, and a distance from the defect is from the nearest of that site and its H. r²SCAN and LAK are meta-GGAs, and HSE06 is a screened hybrid. A shift is a core electron's binding energy, as XPS sees it, less its element's mean in the perfect cell. An initial-state shift has no hole, and is that of the depth of r²SCAN's 1s level, for the metals too. A shift with the hole comes from the cost in total energy of taking an electron from one atom's O 1s, In 3d, Ga 2p or Zn 2p shell and out of the cell, while the valence electrons relax, without spin, and the atoms and the other core electrons are held. That cost less the 1s level's depth is set against its mean over eight O, or two atoms of that metal, drawn at random from the perfect cell, and the difference is added to the initial-state shift. A defect's cell is aligned with the perfect one on the levels of the half of the atoms that lie furthest from the defect. The atoms described are any hydroxyl's O, the nearest metal to any H on metal and, where electrons are trapped, the nearby metal or pair of metals whose spheres gain most s electrons in r²SCAN. Beside an H, those must also match the metals that hold the electrons in our DFT code. If that leaves no O or no metal, the most changed one is added, which is that within 4 Å whose 1s level the defect moves most, up or down. In, Ga and Zn count as bonded to O within 2.65, 2.35 and 2.5 Å, and to H within 2.45, 2.2 and 2.25, and H to O within 1.3. An initial-state shift can have the wrong sign beside a defect: in our first 450 or so defects, r²SCAN's hole added 0.4 to 1.0 eV at a hydroxyl, and took 0.3 to 1.0 eV from a metal with trapped electrons, 0.2 ± 0.1 from a hydride's metal and 0.1 ± 0.2 from an O beside a vacancy. Beside a charged defect that was alone, with no free carriers, the shifts would be roughly 0.2 eV higher for each positive charge and lower for each negative one, which can be 100% of them, and that isn't added. The few drawn atoms leave the zero of the shifts with a hole unsure by about 0.04 eV, or 8% of a shift of 0.5 eV. In five defects' cells, a cutoff of 600 eV or four k-points moved r²SCAN's shifts by at most 0.01 eV, or 2% of their mean size. Between gases, such shifts were within about 5% of those of PySCF with all electrons, though each metal had only two or three gases. No larger cell was tried, and no second code has repeated a film. Against hydroxyls' measured O 1s shifts in eight crystalline hydroxides and oxyhydroxides, r²SCAN's were 14% (0.16 eV) off on average, mostly too small, which passes our bar of 25%. LAK's and HSE06's were 12% off. In amorphous InGaZnO₄, ZnGa₂O₄ and ZnAl₂O₄, seven separations of O 1s from a metal's line, less the same in that metal's own oxide, were 92% (0.23 eV) off in r²SCAN, which misses that bar, though the sources themselves scatter by 0.1 to 0.3 eV. The shifts of metal–metal bonds in GaSe and InSe had the right sign and were 33% too small, but are too few for a test. No shift at a vacancy or a hydride was checked."], "members": [{"member": "cell 1, site 151, In 3 (4 O)", "note": "Its form lies over another that a wider search found at its site. Its form is of a sort that in HSE06 is almost never as stable as charge +1, except in Ga-rich films with no In.", "r²SCAN": -0.62, "LAK": -0.59, "HSE06": -0.66}, {"member": "cell 2, site 125, In 1 (4 O)", "note": "Its form is of a sort that in HSE06 is almost never as stable as charge +1, except in Ga-rich films with no In.", "r²SCAN": -0.43, "LAK": -0.42, "HSE06": -0.5}, {"member": "cell 2, site 177, In 4 (4 O)", "note": "Its form is of a sort that in HSE06 is almost never as stable as charge +1, except in Ga-rich films with no In.", "r²SCAN": -0.62, "LAK": -0.58, "HSE06": -0.7}, {"member": "cell 3, site 167, In 2 (4 O)", "note": "Its form is of a sort that in HSE06 is almost never as stable as charge +1, except in Ga-rich films with no In.", "r²SCAN": -0.28, "LAK": -0.3, "HSE06": -0.32}, {"member": "cell 3, site 95, In 5 (3 O)", "note": "Its form leaves a lasting rearrangement of the film. Its form lies over another that a wider search found at its site. Its form is of a sort that in HSE06 is almost never as stable as charge +1, except in Ga-rich films with no In.", "r²SCAN": -0.11, "LAK": -0.14, "HSE06": -0.13}, {"member": "cell 5, site 128, In 2 (4 O)", "note": "Its form lies over another that a wider search found at its site. Its form is of a sort that in HSE06 is almost never as stable as charge +1, except in Ga-rich films with no In.", "r²SCAN": -0.35, "LAK": -0.36, "HSE06": -0.38}, {"member": "cell 5, site 128, from a later search, In 2 (4 O and 1 H)", "note": "Its form leaves a lasting rearrangement of the film. Its form lies over another that a wider search found at its site. Its form is of a sort that in HSE06 is almost never as stable as charge +1, except in Ga-rich films with no In.", "r²SCAN": -0.53, "LAK": -0.59, "HSE06": -0.59}, {"member": "cell 6, site 101, from a later search, In 9 (4 O)", "note": "Its form lies over another that a wider search found at its site. Its form is of a sort that in HSE06 is almost never as stable as charge +1, except in Ga-rich films with no In.", "r²SCAN": -0.94, "LAK": -0.97, "HSE06": -1.0}, {"note": "Its form is shallow in r²SCAN, and may ionise in a larger cell. Its form lies over another that a wider search found at its site. Its form is of a sort that in HSE06 is almost never as stable as charge +1, except in Ga-rich films with no In.", "r²SCAN": -1.06, "LAK": -1.07, "HSE06": -1.13}, {"member": "cell 7, site 80, In 3 (4 O)", "note": "Its form lies over another that a wider search found at its site. Its form is of a sort that in HSE06 is almost never as stable as charge +1, except in Ga-rich films with no In.", "r²SCAN": -0.79, "LAK": -0.82, "HSE06": -0.86}, {"member": "cell 7, site 85, In 2 (5 O)", "note": "Its form is of a sort that in HSE06 is almost never as stable as charge +1, except in Ga-rich films with no In.", "r²SCAN": -0.37, "LAK": -0.39, "HSE06": -0.42}, {"member": "cell 8, site 93, In 2 (3 O and 1 H)", "note": "Its form is of a sort that in HSE06 is almost never as stable as charge +1, except in Ga-rich films with no In.", "r²SCAN": 0.02, "LAK": 0.02, "HSE06": -0.01}, {"member": "cell 8, site 99, In 5 (3 O)", "note": "Its form is of a sort that in HSE06 is almost never as stable as charge +1, except in Ga-rich films with no In.", "r²SCAN": -0.41, "LAK": -0.39, "HSE06": -0.43}], "agreement": {"margin": 0.05, "all methods": {"on_each_member's_sign": {"agree": 12, "disagree": 0, "too_close_to_tell": 1}, "on_each_pair's_order": {"agree": 70, "disagree": 0, "too_close_to_tell": 8}}, "LAK against r²SCAN": {"on_each_member's_sign": {"agree": 12, "disagree": 0, "too_close_to_tell": 1}, "on_each_pair's_order": {"agree": 70, "disagree": 0, "too_close_to_tell": 8}, "mean_difference": -0.00846, "mean_absolute_difference_as_percent_of_the_mean_size": 4.7, "mean_absolute_difference_in_changes_between_members_as_percent_of_their_mean_size": 9.0}, "HSE06 against r²SCAN": {"on_each_member's_sign": {"agree": 12, "disagree": 0, "too_close_to_tell": 1}, "on_each_pair's_order": {"agree": 73, "disagree": 0, "too_close_to_tell": 5}, "mean_difference": -0.0492, "mean_absolute_difference_as_percent_of_the_mean_size": 9.8, "mean_absolute_difference_in_changes_between_members_as_percent_of_their_mean_size": 6.7}}}, {"quantity": "the In 3d shift of the nearest metal to an H on metal at charge −1 (with two electrons trapped on metals), with the hole, in eV", "methods_and_checks": ["Plane-wave PAW DFT in VASP 6.6.1, with the potentials In_d, Ga_d_GW, Zn, O and H, at 450 eV, in a periodic amorphous cell of about 72 metal atoms, made self-consistent at the one k-point (¼, ¼, ¼). Each run begins with a rough one in PBEsol, which in a charged cell gives a BRMIX warning, as it starts from neutral atoms. Every run is a single point at a structure that r²SCAN relaxed in our DFT code, in a cell that a learned potential had quenched. A defect's structure is a minimum from a search about one site. It needn't be the lowest there, nor its charge the stable one. The cell has one defect for about 100 O, and a uniform background cancels any charge. Its O are matched to the perfect film's by the least movement, which also names any vacant site, and a distance from the defect is from the nearest of that site and its H. r²SCAN and LAK are meta-GGAs, and HSE06 is a screened hybrid. A shift is a core electron's binding energy, as XPS sees it, less its element's mean in the perfect cell. An initial-state shift has no hole, and is that of the depth of r²SCAN's 1s level, for the metals too. A shift with the hole comes from the cost in total energy of taking an electron from one atom's O 1s, In 3d, Ga 2p or Zn 2p shell and out of the cell, while the valence electrons relax, without spin, and the atoms and the other core electrons are held. That cost less the 1s level's depth is set against its mean over eight O, or two atoms of that metal, drawn at random from the perfect cell, and the difference is added to the initial-state shift. A defect's cell is aligned with the perfect one on the levels of the half of the atoms that lie furthest from the defect. The atoms described are any hydroxyl's O, the nearest metal to any H on metal and, where electrons are trapped, the nearby metal or pair of metals whose spheres gain most s electrons in r²SCAN. Beside an H, those must also match the metals that hold the electrons in our DFT code. If that leaves no O or no metal, the most changed one is added, which is that within 4 Å whose 1s level the defect moves most, up or down. In, Ga and Zn count as bonded to O within 2.65, 2.35 and 2.5 Å, and to H within 2.45, 2.2 and 2.25, and H to O within 1.3. An initial-state shift can have the wrong sign beside a defect: in our first 450 or so defects, r²SCAN's hole added 0.4 to 1.0 eV at a hydroxyl, and took 0.3 to 1.0 eV from a metal with trapped electrons, 0.2 ± 0.1 from a hydride's metal and 0.1 ± 0.2 from an O beside a vacancy. Beside a charged defect that was alone, with no free carriers, the shifts would be roughly 0.2 eV higher for each positive charge and lower for each negative one, which can be 100% of them, and that isn't added. The few drawn atoms leave the zero of the shifts with a hole unsure by about 0.04 eV, or 8% of a shift of 0.5 eV. In five defects' cells, a cutoff of 600 eV or four k-points moved r²SCAN's shifts by at most 0.01 eV, or 2% of their mean size. Between gases, such shifts were within about 5% of those of PySCF with all electrons, though each metal had only two or three gases. No larger cell was tried, and no second code has repeated a film. Against hydroxyls' measured O 1s shifts in eight crystalline hydroxides and oxyhydroxides, r²SCAN's were 14% (0.16 eV) off on average, mostly too small, which passes our bar of 25%. LAK's and HSE06's were 12% off. In amorphous InGaZnO₄, ZnGa₂O₄ and ZnAl₂O₄, seven separations of O 1s from a metal's line, less the same in that metal's own oxide, were 92% (0.23 eV) off in r²SCAN, which misses that bar, though the sources themselves scatter by 0.1 to 0.3 eV. The shifts of metal–metal bonds in GaSe and InSe had the right sign and were 33% too small, but are too few for a test. No shift at a vacancy or a hydride was checked."], "members": [{"member": "cell 6, site 127, In 7 (4 O and 1 H)", "note": "Its form lies over another that a wider search found at its site. Its form is of a sort that in HSE06 is almost never as stable as charge +1, except in Ga-rich films with no In.", "r²SCAN": -0.38, "LAK": -0.38, "HSE06": -0.41}, {"member": "cell 6, site 127, from a later search, In 7 (4 O and 1 H)", "note": "Its form is of a sort that in HSE06 is almost never as stable as charge +1, except in Ga-rich films with no In.", "r²SCAN": -0.26, "LAK": -0.25, "HSE06": -0.28}], "agreement": {"margin": 0.05, "all methods": {"on_each_member's_sign": {"agree": 2, "disagree": 0}, "on_each_pair's_order": {"agree": 1, "disagree": 0}}, "LAK against r²SCAN": {"on_each_member's_sign": {"agree": 2, "disagree": 0}, "on_each_pair's_order": {"agree": 1, "disagree": 0}, "mean_difference": 0.005, "mean_absolute_difference_as_percent_of_the_mean_size": 1.6, "mean_absolute_difference_in_changes_between_members_as_percent_of_their_mean_size": 8.3}, "HSE06 against r²SCAN": {"on_each_member's_sign": {"agree": 2, "disagree": 0}, "on_each_pair's_order": {"agree": 1, "disagree": 0}, "mean_difference": -0.025, "mean_absolute_difference_as_percent_of_the_mean_size": 7.8, "mean_absolute_difference_in_changes_between_members_as_percent_of_their_mean_size": 8.3}}}]}